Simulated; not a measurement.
{"step": "SiCl2CH3* → SiClCH3* + Cl*", "face": "Mo₅Si₃(110)", "about": "Part of a network of reactions for the thermal atomic layer deposition of Mo5Si3 on itself. The slab was cut from the crystal at rev-vdW-DF2's lattice (a = 9.661, c = 4.905 Å), and is 6.8 Å thick, with its lowest 39% of atoms held and Si outermost. In rev-vdW-DF2 it had the lowest surface energy of 18 endings of 3 low-index faces that aren't polar, each in its smallest cell, at chemical potentials midway between those of the film's equilibria with its two neighbouring solids. In rev-vdW-DF2's tests of this slab with Cl, CO and an adatom, a finer k-mesh than the energies' moved an energy of adsorption by up to 0.01 eV (0.7%), a wider cell (where the site was the same) by 0.010 eV (0.5%), and more held layers by 0.11 eV (5.8%), where the percentages are of those energies' mean size.", "method": "Plane-wave PAW DFT in our DFT code. rev-vdW-DF2 made the structures and vibrations, from starts that learned potentials proposed, and r²SCAN+rVV10, optB88-vdW and RPBE are single points on those structures. optB88-vdW is close kin to rev-vdW-DF2, so their agreement shows little, and RPBE has no dispersion, so it binds large fragments too weakly. A star marks what is adsorbed. Each fragment is alone in its cell on a clean face, where a film that grows is crowded and rough. Energies are electronic, with no zero-point energy unless they say so. The slab is Mo30Si24, with its lowest 21 atoms held, in a cell of 1.01 nm² by 25 Å, with a dipole correction. Its k-mesh is 2×2 shifted for structures and 3×3 for energies, which are extrapolated from a Gaussian smearing of 0.2 eV. Each energy had a search for lower electronic states. rev-vdW-DF2's also tested for a magnet, and the other methods have spin only where it found one. Wavenumbers are with the slab held still, so by the reduced mass the stretch of a bond to one of its atoms is too low, by up to about half where that atom is much the lighter. Reactants and products are each at their lowest found, and apart, from runs that aren't among those timed here. Atoms count as bonded within 1.22 times the sum of their covalent radii plus 0.1 Å, and hollows of different stacking aren't told apart.", "search": "The learned potential PET-MAD began 18 scans and 40 guesses with the bonds half made, and refined the lowest, which it also tried at 24 other places. Another learned potential climbed from 32 copies of the lowest tops. DFT tried 3 of the lowest paths, and a lower one may exist. Moves between sites and conformers are taken to be faster than the step. One calculator jumped between all these structures, which is the likely cause of any warning on its trajectory's energy.", "known_errors": ["Against 15 barriers of small molecules on Ru, Rh, Ir and NiAl, derived from measurements (three are those of functionals that match molecular beams, one of them RPBE), the mean absolute error was 0.41 eV (46% of the mean size) in rev-vdW-DF2, 0.50 (55%) in r²SCAN+rVV10, 0.35 (39%) in optB88-vdW and 0.16 (18%) in RPBE. On average rev-vdW-DF2 put the 7 from the gas 0.56 eV (77%) too low, the 5 splittings on the surface 0.29 eV (31%) too low and the 3 recombinations 0.28 eV (22%) too high. In rev-vdW-DF2, 29 differences between them of over 0.2 eV (0.87 on average) were 58% off, and 86% had the right sign. So rev-vdW-DF2 missed our pass mark (0.2 eV and 25%, with differences under 50% off and 85% right in sign). RPBE met it. Trends between faces are barely tested. No measured case had a halogen, a precursor or a large ligand, or was on Mo or a silicide.", "A random 162 steps were searched again on PET-MAD alone, about three times as hard and from another seed. In rev-vdW-DF2 its top was over 0.1 eV lower (about 14% of a typical barrier) in 24, and that much higher in 11. Only 10 of the lower ones were converged saddles that lead to the products, and those were at most 0.5 eV lower.", "As a test of the program alone, VASP made r²SCAN+rVV10 single points on the same structures for 1099 steps of smaller fragments without spin. Its barriers differed from our DFT code's by a mean 0.004 eV (0.6% of their mean size), and by at most 0.03."], "outcome": "The top is a saddle that was converged on DFT's forces, with a negative curvature along its mode. DFT relaxations from its two sides gave the structures before and after it. Those could stop at 0.05 eV/Å, so either may be a shelf and no true minimum.", "top_above_the_reactants_eV": {"rev-vdW-DF2": 0.27, "r²SCAN+rVV10": 0.3, "optB88-vdW": 0.27, "RPBE": 0.16, "range": "0.14 eV, 56% of their mean size (0.03 eV without RPBE)"}, "reaction_energy_eV": {"rev-vdW-DF2": -0.75, "r²SCAN+rVV10": -0.79, "optB88-vdW": -0.75, "RPBE": -0.75, "range": "0.04 eV, 5% of their mean size (0.04 eV without RPBE)", "signs": "agree"}, "rates": {"about": "By transition-state theory, at kT/h over the highest in free energy of the top and the two sides, with no tunnelling, diffusion or count of equivalent paths. Where two fragments meet, a constant is per site, and is to be multiplied by both coverages. The adsorbate's atoms vibrate harmonically on a rigid slab, with imaginary modes and those under 50 cm⁻¹ raised to that, which understates the entropy of what is loosely bound.", "°C": [200, 300, 400], "forward": {"rev-vdW-DF2_zero_point_change_to_the_top_eV": -0.02, "rev-vdW-DF2_prefactor_over_the_top_at_300_°C_per_s": "5.3e+12", "log10_rate_constant_per_s": {"rev-vdW-DF2": [10.0, 10.5, 10.8], "r²SCAN+rVV10": [9.7, 10.3, 10.7], "optB88-vdW": [10.0, 10.5, 10.8], "RPBE": [11.2, 11.5, 11.7], "range": [1.5, 1.2, 1.0], "range_without_RPBE": [0.3, 0.2, 0.1]}}, "backward": {"rev-vdW-DF2_zero_point_change_to_the_top_eV": 0.0, "rev-vdW-DF2_prefactor_over_the_top_at_300_°C_per_s": "2.7e+12", "log10_rate_constant_per_s": {"rev-vdW-DF2": [1.5, 3.4, 4.8], "r²SCAN+rVV10": [0.9, 2.9, 4.3], "optB88-vdW": [1.5, 3.4, 4.7], "RPBE": [2.8, 4.5, 5.7], "range": [1.9, 1.6, 1.4], "range_without_RPBE": [0.6, 0.5, 0.5]}}}, "in_rev-vdW-DF2": {"apart": {"SiCl2CH3*": "Si to 1 Mo; Cl to 1 Mo", "SiClCH3*": "Si to 2 Mo", "Cl*": "Cl to 2 Mo"}, "along_the_path": {"before": {"eV_against_the_top_on_the_structures_mesh": -0.27, "parting_Si5–Cl6_Å": 2.12, "bonded": "Si to 1 Mo; Cl to 1 Mo"}, "top": {"eV_against_the_top_on_the_structures_mesh": 0.0, "parting_Si5–Cl6_Å": 2.28, "bonded": "Si to 1 Mo; Cl to 1 Si"}, "after": {"eV_against_the_top_on_the_structures_mesh": -0.46, "parting_Si5–Cl6_Å": 4.01, "bonded": "Si to 2 Mo; Cl to 1 Si"}}, "at_the_top": {"bonds_to_the_slab_Å": {"Si5–Mo(s)": [2.51], "Cl6–Si(s)": [2.56]}, "own_bonds_Å": {"C1–H2": 1.1, "C1–H3": 1.1, "C1–H4": 1.1, "C1–Si5": 1.88, "Si5–Cl6": 2.28, "Si5–Cl7": 2.12}, "bader_charge_e": -0.35, "bader_charges_e": {"C1": -0.71, "H2": 0.04, "H3": 0.02, "H4": 0.02, "Si5": 1.72, "Cl6": -0.67, "Cl7": -0.75}, "work_function_eV": {"clean": 4.92, "with_it": 5.0}, "d_band_centre_of_the_bonded_atoms_when_clean_eV": -0.32, "largest_move_of_a_slab_atom_Å": 0.14, "wavenumbers_cm-1": "8i 39 48 103 108 151 167 175 199 271 315 450 682 758 774 1225 1389 1392 2934 3011 3031", "structure_Å": "C1 0.00 0.00 2.72; H2 -0.20 0.23 3.78; H3 1.08 0.07 2.53; H4 -0.33 -1.03 2.52; Si5 -0.95 1.17 1.60; Cl6 -0.35 3.17 2.50; Cl7 -2.92 1.10 2.38; Mo(s) -0.57 1.36 -0.88; Si(s) -0.09 3.72 0.01"}}, "run_times": ["a search for a fragment's poses with the learned potential PET-MAD (61 atoms): 313 s on 16 vCPUs (Intel Xeon).", "a search for a step's saddles with the learned potential PET-MAD (61 atoms): 816 s on 16 vCPUs (Intel Xeon).", "rev-vdW-DF2 search for a saddle and its ends in our DFT code, with the learned potential PET-MAD choosing the steps, 2 runs (61 atoms): 263 to 1,554 s each on 16 vCPUs (Intel Xeon).", "rev-vdW-DF2 relaxation of a slab in our DFT code (54 atoms): 20 s on 16 vCPUs (AMD EPYC).", "rev-vdW-DF2 single point on a slab in our DFT code, with a search for lower electronic states, 3 runs (54 to 61 atoms): 17 to 192 s each on 16 vCPUs (AMD EPYC, Intel Xeon).", "r²SCAN+rVV10 single point on a slab in our DFT code, with a search for lower electronic states, 2 runs (54 to 61 atoms): 51 to 185 s each on 16 vCPUs (AMD EPYC, Intel Xeon).", "optB88-vdW single point on a slab in our DFT code, with a search for lower electronic states, 2 runs (54 to 61 atoms): 41 to 103 s each on 16 vCPUs (Intel Xeon).", "RPBE single point on a slab in our DFT code, with a search for lower electronic states, 2 runs (54 to 61 atoms): 32 to 41 s each on 16 vCPUs (AMD EPYC, Intel Xeon).", "searches for saddles and their ends with a learned potential, and not DFT (61 atoms): 28 s on one shared H100.", "rev-vdW-DF2 force constants of an adsorbate by finite differences in our DFT code, 2 runs (61 atoms): 151 to 358 s each on 16 vCPUs (AMD EPYC)."]}